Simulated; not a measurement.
{"formula": "TbNiAl", "space_group": "P-62m", "property": "relaxed structure and formation energy", "method": {"name": "r²SCAN", "program": "our DFT code", "known_error": "On compounds of trivalent lanthanides with 4f in the core in our tests, it missed measured volumes by 1.5% and five formation enthalpies by 0.1 eV per atom on average. Its competing phases and elements may have used one too. Put on one zero, their energies agreed within 0.13 meV per atom in nine of ten, but about one magnetic run in fifty ended in another state."}, "notes": ["The hull is built from a list of measured and predicted phases of these elements, in the same method. Most of those were relaxed by a learned potential and then loosely by DFT, which in a few left the potential's cell as it was.", "The states at the Fermi level are averaged over about 0.1 eV.", "A label such as Ni1 counts that element's sites, in the structure's order.", "The formation energy is relative to hcp Tb (taken without spin, though weak 5d moments would lower it by about 20 meV per atom), ferromagnetic fcc Ni and fcc Al.", "A real form can lie above another if it is made at high pressure or temperature. DFT can also misrank two forms, as r²SCAN puts rutile above anatase, and hcp Co above bcc.", "Tb is calculated as trivalent, with its 4f electrons held in the core, so their moment and levels are left out. Its PAW file is pslibrary's, regenerated with an added f projector that was set by agreement with VASP.", "Holding 4f in the core leaves false steps in formation energy from one lanthanide to the next. The energy above the hull mostly cancels these steps. A frozen 4f shell overstates the lanthanides' contraction. In our r²SCAN tests against measured cells, insulators' volumes were typically 2% too large with Pr or Nd and 1 to 2% too small with Dy to Tm, against 0.5% too large with Y, La or Lu."], "structure": {"cell": {"a": 6.86, "c": 3.972}, "sites": [["Tb", "3f", 0.4173, 0, 0], ["Ni", "1a", 0, 0, 0], ["Ni", "2d", "1/3", "2/3", 0.5], ["Al", "3g", 0.7686, 0, 0.5]], "relaxed_in": "r²SCAN", "before_relaxation": {"source": "a measured one from the Crystallography Open Database", "space_group": "P-62m", "cell": {"a": 6.899, "c": 3.975}, "sites": [["Tb", "3f", 0.4511, 0, 0], ["Ni", "1a", 0, 0, 0], ["Ni", "2d", "1/3", "2/3", 0.5], ["Al", "3g", 0.7542, 0, 0.5]]}}, "values": {"formation_energy_eV_per_atom": -0.608, "energy_above_hull_meV_per_atom": 6, "band_gap_eV": 0.0, "states_at_fermi_level_per_eV_per_atom": 0.73, "unenhanced_sommerfeld_coefficient_mJ_per_K2_per_mol_of_atoms": 1.72, "density_g_per_cm3": 7.53, "volume_Å3_per_atom": 17.99, "magnetic_order_without_4f_moments": "none", "dimensions_of_bonding": 3, "is_polar": false, "nearest_neighbours_Å": {"Ni–Al": 2.54, "Tb–Ni": 2.86}, "neighbours": {"Tb": "5 Ni at 2.86 Å, 6 Al (2 at 3.12 and 4 at 3.18 Å) and 4 Tb at 3.57 Å", "Ni1": "6 Al at 2.54 Å and 3 Tb at 2.86 Å", "Ni2": "3 Al at 2.70 Å and 6 Tb at 2.86 Å", "Al": "4 Ni (2 at 2.54 and 2 at 2.70 Å), 2 Al at 2.75 Å and 6 Tb (2 at 3.12 and 4 at 3.18 Å)"}, "shortest_distances_of_other_pairs_Å": {"Ni–Ni": 3.96}, "lowest_mixture_of_other_formulas": [{"formula": "Tb2Ni2Al", "space_group": "Immm", "share_of_atoms": 0.556, "formation_energy_eV_per_atom": -0.54, "structure_is_from": "the Materials Project"}, {"formula": "TbNiAl2", "space_group": "Cmcm", "share_of_atoms": 0.444, "formation_energy_eV_per_atom": -0.681, "structure_is_from": "the Materials Project"}], "energy_above_that_mixture_meV_per_atom": -5}, "measured": ["Measured at an unlisted temperature: a = 6.899 Å and c = 3.975 Å (Journal of Alloys and Compounds 207, 254, 1994; COD 1522419). The relaxed volume is 1.2% smaller. In the measured cell, the relaxed fractional coordinates put every atom within 0.24 Å of its measured place. One Al atom's 2 nearest Tb in the measured crystal lie at a mean of 2.88 Å, and in the relaxed one the same atoms lie at a mean of 3.12 Å. One Ni atom's 3 nearest Tb in the measured crystal lie at a mean of 3.11 Å, and in the relaxed one the same atoms lie at a mean of 2.86 Å. Either the calculation or the measurement may be at fault, since published coordinates are often much less sure than the cell.", "The measured magnetic order of its Tb atoms is antiferromagnetic, with two different types of ordered moments, by neutron diffraction, at low temperature (Maletta and Ehlers, Journal of Magnetism and Magnetic Materials, 1998). The calculation holds the 4f electrons of Tb in the core, and so leaves out their moments.", "The measured Néel temperature of its Tb atoms is 47 K, by neutron diffraction (Maletta and Ehlers, Journal of Magnetism and Magnetic Materials, 1998). The calculation holds the 4f electrons of Tb in the core, and so leaves out their moments.", "A real order can be non-collinear, or repeat over a longer distance than any of the few arrangements that are calculated.", "Measured: volume 18.21 Å³/atom (diffraction)."], "notes_on_the_results": {"notes": ["DFT reaches this structure both by itself and after a learned potential has taken the relaxation's first steps. No distortion of lower symmetry was looked for, except any that an order of spins or orbitals brings, so the crystal may be unstable against one.", "The crystal lies 6 meV per atom above another structure of this formula, one built by analogy with a form of TbNiGa, in space group Pnma. That structure has a formation energy of −0.614 eV per atom and 18.0 Å³ per atom, and is listed with 12 atoms in its primitive cell. On its own mesh of k-points, that structure's gap is zero in r²SCAN.", "The relaxed crystal is itself among the listed phases, one from the Materials Project, and the Materials Project or the COD lists a sample in its space group.", "No lower state came from starting with parallel or opposed spins."]}, "run_times": {"relaxation_and_ground_state": ["Our DFT code, r²SCAN single point, 10 runs (9 atoms): from 8 s (324 k-points, light settings) to 35 s (637 k-points) on 4 vCPUs (AMD EPYC), summing to 3.4 min.", "Our DFT code, r²SCAN single point, 3 runs (18 atoms, spin-polarised, light settings): from 13 s (5×5×5 k-mesh) to 39 s (162 k-points) on 16 vCPUs (AMD EPYC), summing to 68 s.", "Our DFT code, r²SCAN relaxation, 2 runs (9 atoms): 16 s (112 k-points, 5 steps) and 43 s (270 k-points, 11 steps) on 4 vCPUs (AMD EPYC).", "Our DFT code, r²SCAN relaxation (9 atoms, 637 k-points, 7 steps): 18 s on 16 vCPUs (AMD EPYC).", "Our DFT code, r²SCAN single point (9 atoms, 225 k-points, spin-polarised, light settings): 25 s on 4 vCPUs (AMD EPYC).", "Our DFT code, r²SCAN single point with band energies (9 atoms, 360 k-points, bands at 144 k-points): 13 s on 16 vCPUs (AMD EPYC).", "Together these used 46 vCPU-minutes."]}}